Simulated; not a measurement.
{"formula": "YCuO2", "space_group": "R-3m", "property": "point defect", "of": {"defect": "C on O's site"}, "method": {"name": "r²SCAN supercell at one k-point, searched from several starting structures in PBEsol, corrected for its size, and set against HSE06's band edges", "program": "VASP 6.6.1, with our DFT code for the band edges and the permittivity, and pydefect 0.10.1 for the correction", "known_error": "Twenty-four acceptors' levels were 0.26 eV from measured ones on average, and mostly too deep; formation energies were 0.5 eV off for Schottky and Frenkel pairs, nearly all in halides, and a like calculation of neutral oxygen vacancies was 0.8 eV off."}, "notes": ["Charges from +4 to −2 were calculated, in a supercell of 64 atoms whose images lie 9.9 Å apart. There, at one mean-value k-point, away from Γ, VASP relaxed 24 defect structures with PBEsol, and then, with r²SCAN, the best at each charge that the defect held. A relaxation stops, often at its first step in the second functional, once it is predicted to gain under 4 meV more in the first or 8 meV in the second, and that gain is counted. One that runs out of steps may have up to 50 meV left. The size correction (after Kumagai and Oba) uses a static permittivity of 7.7 to 11.7 by axis.", "O₂ is taken as no richer than at 1000 K and 1 bar, and all else is at 0 K.", "The remaining notes are on the crystal's structure and ground state.", "r²SCAN binds monovalent Cu in oxides too weakly against divalent Cu and the metal, by about 0.1 eV for each Cu atom in our test against measurement. So it makes Cu₂O unstable against CuO and Cu, though the real one is stable.", "r²SCAN puts Cu's and Ag's filled d levels too high, so such a compound's gap is typically 0.8 to 1.5 eV too narrow, and can close."], "caution": "Some of these results are doubtful; see the notes after them.", "values": {"host_band_gap_eV": 3.92, "stable_charges": null, "transition_levels": [{"charges": "+4/+3", "above_valence_band_eV": 0.29, "below_conduction_band_eV": 3.63}, {"charges": "+3/+2", "above_valence_band_eV": null, "below_conduction_band_eV": null}, {"charges": "+2/0", "above_valence_band_eV": null, "below_conduction_band_eV": null}, {"charges": "0/-1", "above_valence_band_eV": 2.19, "below_conduction_band_eV": 1.72}, {"charges": "-1/-2", "above_valence_band_eV": 2.88, "below_conduction_band_eV": 1.03}], "formation_energy_with_fermi_level_at_valence_band_top_eV": {"+4": 6.99, "+3": 7.28, "+2": null, "+1": 8.68, "0": 8.5, "-1": 10.69, "-2": 13.58}, "formation_energy_with_fermi_level_in_mid_gap_eV": 8.5, "growth_for_these_energies": {"favours_the_defect": "most", "chemical_potentials_from_elements_at_0_K_eV": {"C": -2.28, "O": -1.54}, "in_equilibrium_with": ["the phases into which the crystal would decompose, in its place", "elemental Cu", "solid Y₂O₃ from the Materials Project", "solid Y₂O₂(CO₃) (structure by analogy)"]}, "unpaired_electrons": {"+4": 0, "+3": 1, "+2": 0, "0": 2, "-1": 1, "-2": 0}, "capture_of_a_carrier": {"charge_before": -1, "captures": "hole", "zero_phonon_line_eV": 2.19, "relaxation_energy_eV": 0.51, "mean_phonon_energy_meV": 50, "huang_rhys_factor": 10.1, "classical_barrier_to_nonradiative_capture_eV": 1.39, "emission_peak_if_radiative_eV": 1.68, "emission_width_at_300_K_eV": 0.43}}, "structure": {"cell": {"a": 3.533, "c": 17}, "sites": [["Y", "3a", 0, 0, 0], ["Cu", "3b", 0, 0, 0.5], ["O", "6c", 0, 0, 0.3936]], "relaxed_in": "r²SCAN", "starting_structure": "a calculated one from the Materials Project"}, "ground_state": {"method": "r²SCAN", "program": "our DFT code", "energy_above_hull_meV_per_atom": 21, "magnetic_order": "none"}, "notes_on_the_results": {"notes": ["Aligned by the mean electrostatic potential, HSE06's valence-band top lies 0.73 eV below r²SCAN's, and its conduction-band bottom 0.23 eV above r²SCAN's, whose gap is 2.95 eV with the supercell's settings. Unless it is said below, a deep level stays put while those edges move, so its depth changes by that edge's shift.", "At a charge of −2, it has 1 Cu at 1.77 Å and 3 Y at 2.27 Å, where O had 1 Cu at 1.81 Å and 3 Y at 2.28 Å. At a charge of −1, with one unpaired electron and 77% of the atoms' spin on one C, one Cu and one Y, it has 1 Cu at 1.76 Å and 3 Y at 2.30 to 2.36 Å, where O had 1 Cu at 1.81 Å and 3 Y at 2.28 Å. At a charge of 0, with two unpaired electrons and 64% of the atoms' spin on one C and one Cu, it has 1 Cu at 1.75 Å and 3 Y at 2.43 Å, where O had 1 Cu at 1.81 Å and 3 Y at 2.28 Å. At a charge of +3, with one unpaired electron and 46% of the atoms' spin on two Cu and one Y, it has 1 O at 1.26 Å and 1 Cu at 1.89 Å, where O had 1 Cu at 1.81 Å and 3 Y at 2.28 Å (of which 3 Y are now 3.15 to 4.15 Å away), and lies 1.8 Å off the site, and one O atom has moved 2.7 Å towards the defect's site. At a charge of +4, it has 1 O at 1.23 Å and 1 Cu at 1.77 Å, where O had 1 Cu at 1.81 Å and 3 Y at 2.28 Å (of which 3 Y are now 2.89 to 3.72 Å away), and lies 1.5 Å off the site, and one O atom has moved 2.7 Å towards the defect's site.", "At a charge of +2 it or the atoms near it can rearrange, but the best such structure that was found misses being stable by 0.29 eV where it comes nearest: it has 1 O at 1.25 Å and 1 Cu at 1.90 Å, where O had 1 Cu at 1.81 Å and 3 Y at 2.28 Å (of which 3 Y are now 3.19 to 4.12 Å away), and lies 1.8 Å off the site, and one O atom has moved 2.7 Å towards the defect's site.", "These energies put the crystal 21 meV per atom above its competing phases of other formulas, which is within the functional's error, so it is taken as level with them, which narrows the chemical potentials' range or fixes them.", "At a charge of −1 the defect can capture a hole from the valence-band top, which frees 2.19 eV. The atoms then move, by 1.9 amu^½ Å in mass-weighted distance, and give 0.51 eV to phonons, so the emission peaks at 1.68 eV. Of that relaxation, 0.22 eV is the correction for the cell's size, mostly for the ions' polarisation beyond it. The motion and its forces are only those within the cell. By the forces that set off that motion, the phonons' mean energy is 50 meV, and so the Huang–Rhys factor is 10. That makes the band 0.38 eV wide at half its height in the cold, and 0.43 eV at 300 K. The two states' parabolas cross 1.4 eV up, which is the classical barrier to capture without light. Any error in HSE06's gap passes into these energies. Stiff modes rule the phonons' mean energy, so the Huang–Rhys factor is a lower bound. The hole is taken from its band's edge, though by this method it first traps itself in this crystal, by 0.17 eV, which would lower the zero-phonon line by as much. In our tests in GaN, this method's emission peaks were 0.15 to 0.9 eV too low.", "That near the valence-band top, and at so high a charge, (+4/+3) may not lie in the gap at all, given the error of the correction for the cell's size.", "The closed shell at a charge of +2 came out unstable beside a stable open one, from whose structure it wasn't started. So a lower form or spin of it may have been missed, and its energy and levels aren't settled.", "These numbers aren't settled, and are only for information. The charges that came out stable are +4, +3, 0, −1 and −2. With the Fermi level at the valence-band top, the formation energy came out at 7.98 eV at a charge of +2. Counted from the valence-band top, the runs put the level (+3/0) at 0.41 eV.", "The size correction reaches 2.8 eV, so the energy at a charge of +4 and +3 is less sure. The level (+4/+3) lies inside r²SCAN's own valence band, and would leave the gap if it moved with that edge to HSE06's. By this method, the last hole at a charge of +4 is bound hardly more deeply, if at all, than one that traps itself in the perfect crystal, which gains 0.17 eV with its self-interaction avoided. So it may belong or pass to the host, and that charge may not be stable. No charge more positive than +4 was calculated, though it may reach one, so a level may be missing, and the formation energy too high. Each charge's spin was chosen in PBEsol, at a k-point that splits degenerate levels, so a higher one may be the true one. Only the nearest neighbours are listed, so longer bonds may be left out. HSE06 often makes so wide a gap too narrow, by a few tenths of an eV or, in the widest, by over 2 eV, so levels may lie further from one edge or both than is given, and one just inside the true gap may be missed. The edges' error also passes into the formation energies of charged states, and of those with a shallow or localised carrier.", "Another form of this crystal is 1 meV per atom lower, so this one may be unstable to a distortion that this supercell can't hold."]}, "run_times": {"this_property": ["Our DFT code, r²SCAN single point (4 atoms, 196 k-points): 4 s on 4 vCPUs (AMD EPYC).", "Our DFT code, HSE06 single point with band energies, 2 runs (4 atoms, 196 k-points): 15 s (bands at 1 k-point) and 17 s (bands at 3 k-points) on 16 vCPUs (AMD EPYC).", "Our DFT code, r²SCAN single point with band energies (4 atoms, 320 k-points, bands at 4 k-points): 4 s on 4 vCPUs (AMD EPYC).", "Our DFT code, r²SCAN DFPT Γ-point phonons, permittivity and Born charges with their ground state (4 atoms, 256 k-points, further k-points of its own for the field's response): 19 s on 4 vCPUs (AMD EPYC).", "pydefect, finite-size charge corrections, 31 runs: 1 to 3 s each on 4 vCPUs (AMD EPYC), summing to 77 s.", "Its runs, timed or not, include those on the perfect crystal, and any on an element, but not those behind its hull of competing phases."]}}